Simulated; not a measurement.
{"formula": "MnO", "space_group": "R-3m", "property": "sound speeds, the Debye temperature, and rough estimates of the thermal conductivity", "method": {"name": "Christoffel's equation for sound, starting from the crystal as relaxed in PBE", "program": "dft", "run_in": "PBE", "by_quantity": ["Debye temperature, longitudinal speed of sound, transverse speed of sound: PBE, from the elastic constants"], "in_general": "The elastic constants, from strained cells in the ground state's own method, give the speeds and the Debye temperature. Cahill's model gives the conductivity of a glass, and Slack's formula a rough one for the crystal, with no scattering calculated and the anharmonicity guessed from Poisson's ratio. In our test on 51 measured crystals, with r²SCAN's elastic constants, Slack's was typically off by a factor of 2.6, either way. The ground state's own program gives the stresses. Our own scripts fit the elastic constants to them, and apply the published formulas."}, "structure": {"cell": {"a": 3.183, "c": 7.445}, "sites": [["Mn", "3a", 0, 0, 0], ["O", "3b", 0, 0, 0.5]], "relaxed_in": "PBE", "starting_structure": "a measured one from the Crystallography Open Database"}, "values": {"longitudinal_sound_speed_of_a_polycrystal_in_km/s": 6.17, "shear_sound_speed_of_a_polycrystal_in_km/s": 2.86, "Debye_mean_of_the_sound_speeds_in_km/s": 3.19, "highest_sound_speed_in_any_direction_in_km/s": 6.73, "lowest_sound_speed_in_any_direction_in_km/s": 2.26, "acoustic_impedance_of_a_polycrystal_in_MRayl": 33.4, "Debye_temperature_from_the_elastic_constants_in_K": 428, "least_lattice_thermal_conductivity_at_300_K_by_Cahill's_model_in_W/(m_K)": 1.13, "lattice_thermal_conductivity_at_300_K_by_Slack's_formula_in_W/(m_K)": 7.6}, "notes_on_the_results": {"notes": ["Sound, from the elastic constants by the DFT code's PBE: in a polycrystal 6.17 km/s lengthwise and 2.86 in shear, from a bulk modulus of 147 GPa, a shear modulus of 44.3 GPa and a density of 5.41 g/cm³. Its acoustic impedance is 33.4 MRayl.", "The three waves' speeds in km/s are 6.67, 3.39 and 2.26 along a; 5.99, 2.51 and 2.51 along c. Over all directions they range from 2.26 to 6.73.", "Debye temperature: 428 K, from a mean speed of 3.19 km/s, which is over the single crystal's directions and weights the slowest waves most.", "Cahill's model gives 1.13 W/(m K) at 300 K for the conductivity that its lattice would have as a glass, which is roughly the least that it could have.", "Slack's formula gives 7.6 W/(m K) at 300 K, for 2 atoms in the primitive cell and a Grüneisen parameter of 2.25, which is only guessed from Poisson's ratio, 0.36. No scattering of phonons was calculated."]}, "run_times": {"this_calculation": ["PBE relaxation in a fixed cell for the elastic constants, 4 runs (4 atoms, 1,323 k-points, spin-polarised, 1 step): 6 to 13 s each on 16 vCPUs (Intel Xeon), summing to 34 s.", "PBE relaxation in a fixed cell for the elastic constants (4 atoms, 1,323 k-points, spin-polarised, 1 step): 3 s on 4 vCPUs (Intel Xeon).", "Together these used 9.3 vCPU-minutes."]}}